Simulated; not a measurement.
{"formula": "Sc2ZrNi3", "space_group": "Cmmm", "property": "optical response and colour of a metal", "method": {"name": "r²SCAN", "program": "dft", "known_error": "In our tests on 21 metals, its reflectance near 633 nm missed the measured one by 4 percentage points in the median, but by 19 to 28 in copper, TiN and AuAl₂, and in an earlier test by 38 in VN."}, "notes": ["The spectrum is that of independent particles, without local fields or spin–orbit coupling. The free electrons' damping isn't calculated, but taken as 0.1 eV. The transitions between bands are smeared by 0.1 eV, and their lifetimes, which would smooth peaks and dips, are left out.", "A reflectance is a flat surface's at normal incidence, and the colour is that of its mirror reflection in daylight. They and ε are means over polarisations. The film is free-standing and has that mean ε, and the sunlight is AM1.5G. The sphere is far smaller than the wavelength, and a value for a range is a mean over photon energy. The dip is the lowest clear local minimum from 390 to 750 nm, and its place is only rough.", "The lowest plasmon is taken as the first energy at which ε₁ rises through zero with an ε₂ under 2, or under 5 if that zero is sharp. The strongest peak of energy loss can lie far higher. Over 8 eV ε₁ often grazes zero, so the plasmon can be many eV wide, and another zero could have counted. Its energy hasn't been tested against measurement."], "structure": {"cell": {"a": 4.469, "b": 13.537, "c": 3.159}, "sites": [["Sc", "4i", 0, 0.3301, 0], ["Zr", "2a", 0, 0, 0], ["Ni", "2c", 0.5, 0, 0.5], ["Ni", "4j", 0, 0.1581, 0.5]], "relaxed_in": "r²SCAN", "starting_structure": "a calculated one from the Alexandria database"}, "values": {"unscreened_plasma_energy_of_free_electrons_eV": 5.27, "least_unscreened_plasma_energy_over_polarisations_eV": 4.75, "polarisation_of_plasmon_and_onset": "along c", "lowest_plasmon_eV": 13.41, "interband_onset_eV": null, "reflectance_percent": {"450 nm": 41, "550 nm": 40, "633 nm": 39, "650 nm": 40}, "permittivity_at_633_nm": {"ε1": 1.4, "ε2": 9.7}, "dip_in_reflectance": {"wavelength_nm": 620, "reflectance_percent": 39}, "interband_ε2": {"0.5 eV": 48, "0.75 eV": 22, "1 eV": 21, "1.25 eV": 14, "1.5 eV": 8.8, "2 eV": 9.6, "3 eV": 12, "5 eV": 11}, "colour_CIELAB": {"L*": 69, "a*": 1, "b*": -2, "C*": 2}, "sunlight_absorbed_by_an_opaque_piece_percent": 43, "daylight_through_a_10_nm_film_percent": 39, "width_of_hyperbolic_range_eV": 0.0, "absorption_of_a_small_sphere_in_water_um2_per_um3": {"400 to 700 nm": 17, "700 to 1350 nm": 9.3}, "mean_interband_ε2_from_800_to_2500_nm": 20}, "ground_state": {"method": "r²SCAN", "program": "dft", "energy_above_hull_meV_per_atom": 37, "magnetic_order": "none"}, "notes_on_the_results": {"notes": ["The free electrons' plasma energy is 5.27 eV (5.4 along a, 4.8 along b and 5.6 along c). The plasmon is given for light polarised along c, where the crystal conducts best. That polarisation's ε₁ first rises through zero at 1.83 eV, but with an ε₂ of 9.0 that is too damped to count as a plasmon. The lowest zero that is sharp, or has little loss, is the plasmon at 13.41 eV.", "Up to 8 eV, the mean ε₂ of the transitions between bands has local peaks of 15 at 3.4 eV and 5.2 at 7.1 eV. For light polarised along c, the ε₂ of the transitions between bands is already over 1 at 0.3 eV, the lowest energy that is looked at, so no onset is given. A clear window, in which it stays under 1 just above the plasmon, is looked for only where the plasmon lies under 5 eV.", "At 633 nm, depending on the polarisation, it reflects 40% along a, 40% along b and 37% along c, a contrast of 3 points.", "Between 0.5 and 5 eV, a small sphere of it in water absorbs with its most prominent peak at 1.75 eV, where its cross-section for each volume is 20 μm² per μm³ and ε is −2.9 + 9.3i for the polarisation that absorbs most. By 5 eV that cross-section has risen further, to 47. The sphere's plasmon needs ε₁ near −3.5 and a small ε₂.", "From 4.26 eV to 4.55 eV, ε₁ is negative for one polarisation and positive for another, and that is the widest of several such stretches. But to count as hyperbolic it has to be larger in size than ε₂ in both, and no such range is 0.05 eV wide. Within that stretch it comes nearest at 4.40 eV, where ε is −0.28 + 11i along a, 0.78 + 12i along b and 0.50 + 12i along c."]}, "run_times": {"this_property": ["r²SCAN single point with independent-particle optics (6 atoms, 640 k-points, 160-point k-mesh for the optics, 107 bands, k·p interpolation between the k-points): 58 s on 4 vCPUs (AMD EPYC)."]}}